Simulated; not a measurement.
{"formula": "Sr2Ni2Cu", "space_group": "Immm", "property": "optical response and colour of a metal", "method": {"name": "r²SCAN", "program": "dft", "known_error": "In our tests on 21 metals, its reflectance near 633 nm missed the measured one by 4 percentage points in the median, but by 19 to 28 in copper, TiN and AuAl₂, and in an earlier test by 38 in VN."}, "notes": ["The spectrum is that of independent particles, without local fields or spin–orbit coupling. The free electrons' damping isn't calculated, but taken as 0.1 eV. The transitions between bands are smeared by 0.1 eV, and their lifetimes, which would smooth peaks and dips, are left out.", "A reflectance is a flat surface's at normal incidence, and the colour is that of its mirror reflection in daylight. They and ε are means over polarisations. The film is free-standing and has that mean ε, and the sunlight is AM1.5G. The sphere is far smaller than the wavelength, and a value for a range is a mean over photon energy.", "r²SCAN puts the filled d bands of Cu too high, so any transitions from them begin too low, in a true metal by some tenths of an eV.", "The lowest plasmon is taken as the first energy at which ε₁ rises through zero with an ε₂ under 2, or under 5 if that zero is sharp. The strongest peak of energy loss can lie far higher."], "caution": "The crystal's structure or ground state is in some doubt; see the notes after the results.", "structure": {"cell": {"a": 4.307, "b": 5.297, "c": 9.207}, "sites": [["Sr", "4i", 0, 0, 0.3102], ["Ni", "4g", 0, 0.2268, 0], ["Cu", "2b", 0, 0.5, 0.5]], "relaxed_in": "r²SCAN", "starting_structure": "a calculated one from the Alexandria database"}, "values": {"unscreened_plasma_energy_of_free_electrons_eV": 3.47, "least_unscreened_plasma_energy_over_polarisations_eV": 2.78, "polarisation_of_plasmon_and_onset": "along b", "lowest_plasmon_eV": 7.58, "interband_onset_eV": null, "reflectance_percent": {"450 nm": 49, "550 nm": 49, "633 nm": 51, "650 nm": 51}, "permittivity_at_633_nm": {"ε1": -2.1, "ε2": 13}, "interband_ε2": {"0.5 eV": 41, "0.75 eV": 35, "1 eV": 24, "1.25 eV": 22, "1.5 eV": 17, "2 eV": 13, "3 eV": 9.0, "5 eV": 3.7}, "plasmonic_quality_−ε1/ε2_at_633_nm": 0.16, "colour_CIELAB": {"L*": 76, "a*": 1, "b*": 1, "C*": 1}, "sunlight_absorbed_by_an_opaque_piece_percent": 46, "daylight_through_a_10_nm_film_percent": 35, "width_of_hyperbolic_range_eV": 0.0, "absorption_of_a_small_sphere_in_water_um2_per_um3": {"400 to 700 nm": 20, "700 to 1350 nm": 6.4}, "mean_interband_ε2_from_800_to_2500_nm": 27}, "ground_state": {"method": "r²SCAN", "program": "dft", "energy_above_hull_meV_per_atom": 92, "magnetic_order": "none"}, "notes_on_the_results": {"notes": ["The free electrons' plasma energy is 3.47 eV (3.7 along a, 3.8 along b and 2.8 along c). The plasmon is given for light polarised along b, where the crystal conducts best. With the transitions between bands, the lowest plasmon lies at 7.58 eV, where that polarisation's ε₁ rises through zero and ε₂, with the free electrons' part, is 1.6. By axis, the lowest plasmons are: 6.44 eV along a, 7.58 eV along b and none under 8 eV (a zero at 0.71 eV is too damped) along c.", "Up to 8 eV, the mean ε₂ of the transitions between bands has a local peak of 43 at 0.6 eV. For light polarised along b, the ε₂ of the transitions between bands is already over 1 at 0.3 eV, the lowest energy that is looked at, so no onset is given. A clear window, in which it stays under 1 just above the plasmon, is looked for only where the plasmon lies under 5 eV.", "At 633 nm, by axis, ε is −7.0 + 14i along a, −4.6 + 16i along b and 5.3 + 9.8i along c. Depending on the polarisation, it reflects 60% along a, 57% along b and 36% along c, a contrast of 24 points.", "The absorption of a small sphere of it in water has no strong, clear peak between 0.5 and 5 eV, but rises to 139 μm² per μm³ by 5 eV. The sphere's plasmon needs ε₁ near −3.5 and a small ε₂.", "From 0.72 eV to 3.57 eV, ε₁ is negative for one polarisation and positive for another, and that is the widest of several such stretches. But to count as hyperbolic it has to be larger in size than ε₂ in both, and no such range is 0.05 eV wide. Within that stretch it comes nearest at 1.32 eV, where ε is −18 + 27i along a, −3.5 + 22i along b and 7.3 + 12i along c.", "The remaining notes are on the crystal's structure and ground state.", "Another structure of this formula, one from Alexandria in space group R-3m, lies 63 meV per atom below the crystal."]}, "run_times": {"this_property": ["r²SCAN single point with independent-particle optics (5 atoms, 600 k-points, 90 bands, k·p interpolation between the k-points): 55 s on 4 vCPUs (AMD EPYC)."]}}